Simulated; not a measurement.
{"formula": "Y3Co6Ge5", "space_group": "Pmmn", "property": "magnetic ground state among collinear orders", "method": {"name": "r²SCAN", "program": "dft", "known_error": "On metals of V to Ni other than oxides and halides in our tests, it told rightly whether a magnet has a net moment or is an antiferromagnet in 82 of 96, made strong magnets' net moments 14% too large on average, and gave moments to 13 of 22 that have no magnetic order. Its competing phases and elements may have used any of our builds. Put on one zero, their energies agreed within 0.13 meV per atom in nine of ten, but about one magnetic run in fifty ended in another state."}, "notes": ["The moments are spins alone, and a site's is that within a sphere whose radius is about 0.4 of its atom's shortest bond.", "A label such as Y1 counts that element's sites, in the structure's order.", "r²SCAN puts the magnetic metals Cr, Fe and Co too low in energy beside many of their compounds, so one that has been made can seem unstable, most of all where that element is among its competing phases.", "Plain r²SCAN's moments in the antiferromagnetic metals that we tested were about right where the measured ones are large, but 1 to 2 μB too high where those are about 2 μB or less. Plain r²SCAN also gives moments, small or large, to many metals that have no magnetic order."], "caution": "Some of these results are doubtful; see the notes after them.", "structure": {"origin_choice": 2, "cell": {"a": 3.998, "b": 11.962, "c": 9.374}, "sites": [["Y", "2a", 0.25, 0.25, 0.2425], ["Y", "4e", 0.25, 0.5821, 0.2491], ["Co", "2b", 0.25, 0.75, 0.5211], ["Co", "2b", 0.25, 0.75, 0.9932], ["Co", "4e", 0.25, 0.0819, 0.0055], ["Co", "4e", 0.25, 0.5626, 0.5895], ["Ge", "2a", 0.25, 0.25, 0.8723], ["Ge", "4e", 0.25, 0.1296, 0.5192], ["Ge", "4e", 0.25, 0.5798, 0.8553]], "relaxed_in": "r²SCAN", "starting_structure": "a calculated one from the Alexandria database"}, "values": {"magnetic_order": "antiferromagnetic", "kind_of_order_is_decided_in_this_method": true, "net_moment_μB_per_formula_unit": 0.0, "site_moments_μB": {"Y1": [0.03, -0.03], "Y2": [0.04, -0.04], "Co1": [1.53, -1.53], "Co2": [1.08, -1.08], "Co3": [1.0, -1.0], "Co4": [1.35, -1.35]}, "list_of_orders": [{"order": "the ground state's order (spins opposed in none of the Co1–Co4 pairs at 2.34 Å, all of the Co3–Co3 pairs at 2.80 Å, all of the Co2–Co3 pairs at 2.82 Å, none of the Co4–Co4 pairs at 3.03 Å, all of the Co3–Co4 pairs at 4.24 Å and none at 4.28 Å)", "energy_meV_per_magnetic_atom": -9.4}, {"order": "spins opposed in none of the Co1–Co4 pairs at 2.34 Å, all of the Co3–Co3 pairs at 2.80 Å, all of the Co2–Co3 pairs at 2.82 Å, none of the Co4–Co4 pairs at 3.03 Å, half of the Co3–Co4 pairs at 4.24 Å and half at 4.28 Å", "energy_meV_per_magnetic_atom": -6.1}, {"order": "spins opposed in none of the Co1–Co4 pairs at 2.34 Å, all of the Co3–Co3 pairs at 2.80 Å, all of the Co2–Co3 pairs at 2.82 Å, none of the Co4–Co4 pairs at 3.03 Å, none of the Co3–Co4 pairs at 4.24 Å and all at 4.28 Å", "energy_meV_per_magnetic_atom": -3.8}, {"order": "spins opposed in none of the Co1–Co4 pairs at 2.34 Å, none of the Co3–Co3 pairs at 2.80 Å, all of the Co2–Co3 pairs at 2.82 Å, none of the Co4–Co4 pairs at 3.03 Å, all of the Co3–Co4 pairs at 4.24 Å and all at 4.28 Å", "energy_meV_per_magnetic_atom": 0}, {"order": "spins opposed in all of the Co1–Co4 pairs at 2.34 Å, none of the Co3–Co3 pairs at 2.80 Å, all of the Co2–Co3 pairs at 2.82 Å, none of the Co4–Co4 pairs at 3.03 Å, all of the Co3–Co4 pairs at 4.24 Å and all at 4.28 Å (0.7 to 1.1 μB on Co)", "energy_meV_per_magnetic_atom": 53}]}, "ground_state": {"method": "r²SCAN", "program": "dft", "energy_above_hull_meV_per_atom": 58}, "notes_on_the_results": {"notes": ["By their coarse meshes of k-points, the list's energies can be several meV off.", "Spins are parallel out to 2.33 Å, and opposed in all of the Co3–Co3 pairs at 2.80 Å and in all of the Co2–Co3 pairs at 2.84 Å.", "This is the lowest state found from 64 collinear starts. The list's distances and energies, per Co, are from rougher runs with fewer k-points, on the structure relaxed from parallel spins. With the two compared states relaxed and with the full k-points, this state lies 10.1 meV per Co below the state that parallel spins led to. Some spins of a parallel start turned over by themselves, so there is no relaxed parallel state to compare with. The list leaves out further states, from −3.0 up."]}}